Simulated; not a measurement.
{"formula": "CaFeCoB2", "space_group": "I-4m2", "property": "electric field gradients and quadrupole couplings", "method": {"name": "r²SCAN", "program": "dft", "known_error": "In our tests on 74 crystals, none a known magnet or with a U, 83 quadrupole couplings lay typically 10% from the measured ones, but small ones can be far off, and in four salts with nearly degenerate d orbitals Fe's Mössbauer splittings were mostly 1.6 to 3 times too large."}, "notes": ["The gradients are for atoms at rest. Vzz is the tensor's principal value of largest size. A coupling is the size of eQVzz/h, for the isotope's tabulated quadrupole moment Q (Stone, IAEA, INDC(NDS)-0833, 2021).", "The remaining notes are on the crystal's structure and ground state.", "r²SCAN puts the magnetic metals Cr, Fe and Co too low in energy beside many of their compounds, so one that has been made can seem unstable, most of all where that element is among its competing phases.", "r²SCAN can give a metal moments that are too large, or that the real one lacks, and can choose the wrong order."], "caution": "Some of these results are doubtful; see the notes after them.", "values": {"sites": {"Ca": {"Vzz_1e21_V_per_m2": -4.14, "asymmetry": 0.07, "isotope": "43Ca", "quadrupole_coupling_size_MHz": 4.08, "highest_NQR_line_MHz": 0.874}, "Fe": {"Vzz_1e21_V_per_m2": 7.54, "asymmetry": 0.32}, "Co": {"Vzz_1e21_V_per_m2": 4.42, "asymmetry": 0.14, "isotope": "59Co", "quadrupole_coupling_size_MHz": 44.9, "highest_NQR_line_MHz": 9.6}, "B": {"Vzz_1e21_V_per_m2": 1.45, "asymmetry": 0.21, "Vzz_axis": "along c", "isotope": "11B", "quadrupole_coupling_size_MHz": 1.43, "highest_NQR_line_MHz": 0.718}}}, "structure": {"cell": {"a": 3.603, "c": 9.804}, "sites": [["Ca", "2a", 0, 0, 0], ["Fe", "2c", 0, 0.5, 0.25], ["Co", "2d", 0, 0.5, 0.75], ["B", "4e", 0, 0, 0.3268]], "relaxed_in": "r²SCAN", "starting_structure": "a calculated one from the Alexandria database"}, "ground_state": {"method": "r²SCAN", "program": "dft", "energy_above_hull_meV_per_atom": 94, "magnetic_order": "antiferromagnetic"}, "notes_on_the_results": {"notes": ["By Löwdin's projections, B's p orbital along the axis of Vzz holds 0.81 electrons, and the two across it 0.93 each on average. These counts move charge from anions to cations, so they compare only between sites with like neighbours, and to about 0.03 electron. In our tests an imbalance of under 0.2 electron followed the gradient poorly.", "At Ca, Fe and Co, a coarser mesh of k-points may change the gradient by up to a quarter, or by 0.04 × 10²¹ V/m² where it is small.", "The gradients are those of the magnetic state, whose order, uneven filling of the orbitals or slight distortion can give a site a gradient or an asymmetry that the structure's symmetry forbids. Where it makes a site's atoms differ, the largest is given. Vzz runs from +1.35 to +1.45 at B, from −4.14 to −3.95 at Ca and from +4.49 to +7.54 at Fe. An NQR line leaves out the hyperfine field of that order, which would split it.", "The remaining notes are on the crystal's structure and ground state.", "In its magnetic order, a distortion shifts atoms by up to 0.04 Å, which is averaged out in the structure that is given."]}, "run_times": {"this_property": ["r²SCAN single point with electric field gradients, 2 runs (20 atoms, spin-polarised): 5.2 min (405 k-points) and 9.8 min (864 k-points) on 16 vCPUs (AMD EPYC).", "r²SCAN single point (20 atoms, 576 k-points, spin-polarised): 7.8 min on 16 vCPUs (AMD EPYC).", "Together these used 6.1 vCPU-hours."]}}